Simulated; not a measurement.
{"film": "amorphous CaMgSi₂O₆", "guest": "Ag", "method": "Plane-wave PAW DFT in our DFT code, at Γ, in fixed periodic cells with one added atom of the guest. Many starts were proposed by a learned potential, and r²SCAN found every structure here, with a cutoff of 330 eV, coarse grids and a held total spin. Energies are single points at those structures, with a free spin and the program's search for lower electronic states, in r²SCAN, r²SCAN+rVV10 and PBEsol at 570 eV, and in HSE06 and DD-PBE0 at 510 eV. (The cutoffs are smooth, and the program's warnings quote their upper ends, 10% higher.) Another method may prefer another site, spin or path than r²SCAN's. DD-PBE0 is PBE0 with 1/ε∞ of exact exchange, here 0.38. A full shell with a wide gap was tested for a magnetic state only in r²SCAN. There is no spin–orbit coupling, and no thermal or zero-point term. A cell's highest filled and lowest empty Kohn–Sham levels are given where they lie at the guest, shifted for its images, which can put them outside the gap.", "cells": "The film is modelled by 6 periodic cells, with no surface, which were chosen from 8 for a low energy, a wide gap and few dangling bonds. First the learned potential PET-MAD-S 1.6 quenched them from the melt at a median rate of about 70 K/ps, with springs to keep hot anions from pairing. r²SCAN, in an earlier build of our DFT code, then aged each by keeping whichever of over 100 local disturbances lowered it, and r²SCAN+rVV10 relaxed it to zero stress. This record uses 2 of them.", "check_against_measurements": "We found no measured energy of solution or charge level to check these against. Ten ions' bonds in silica, two silicate glasses and As₂Se₃ were a mean of 3.7% from those in X-ray absorption, and mostly too long, which missed our mark of 3%. The measured ions have compensating charges nearby, which these lack, and six are in a glass of another composition.", "known_errors": "Cells scatter by a median 0.14 eV, and in 10 trials another seed's first search moved the stablest energy by a mean of 0.15 eV (each about 6% of a typical one), and at worst by 0.65 eV. In cells four times as large, 9 energies at charge +1 moved by a mean of 0.02 eV (about 1%), 16 at +2 by 0.10 eV (2%), and 10 at higher charges by 0.25 eV (5%), and at worst by 0.53 eV. About a tenth of charged sites have a potential that is centred away from the guest, and can be further off. VASP's r²SCAN, at the same structures, differed from 21 energies of solution by a mean of 0.04 eV (1.5%). A search twice as hard found a site over 0.1 eV lower for 16 of 81 charges, and ended that much higher for 3. Real films have rarer and deeper sites, and other defects, than a few small cells do, and their density may differ.", "film_alone": {"atoms_in_a_cell": {"Ca": 11, "Mg": 11, "O": 66, "Si": 22}, "density_g_per_cm3": 2.88, "r²SCAN_permittivity_at_Γ_as_a_median_of_three_cells": {"static": 7.91, "optical": 2.63}, "gap_at_Γ_eV": {"r²SCAN": 4.8, "r²SCAN+rVV10": 4.7, "PBEsol": 4.13, "HSE06": 5.9, "DD-PBE0": 7.95}}, "definitions": "An energy of solution is that of moving one atom from its own crystal (fcc Ag, relaxed in each semilocal method on a dense mesh), or from the vacuum, to the lowest site found in a cell. Any electrons go to or from the middle of that method's gap. A real contact sets another Fermi level, and each eV higher adds the charge × 1 eV, so a negative energy needn't mean that the metal dissolves. A charge is the whole cell's, and needn't be the guest's oxidation state. Its images are corrected by Kumagai and Oba's scheme. Charges from −1 to +2 were tried. A learned potential relaxed over 100 starts in a cell, in its voids and its bonds, and at each charge r²SCAN relaxed the lowest few and some others. In cell 1 r²SCAN also started from low sites found there for Ti, La and Mo. In cell 2 r²SCAN also started from low sites found there for Mo, In and Ru. The guest replaces no atom, so a slow reaction with the film could end lower. A charge has values only if r²SCAN leaves no loose electron, hole or spin in the film in at least half of the cells, though the film's own bonds may take up or give a pair of electrons. A level under 0 or over the gap lies in a band. Two of the film's atoms count as bonded up to 0.33 Å over their covalent radii's sum, unless both are Si, Ge, B or P and they share two or more N, O or C neighbours. A bond is listed as broken or made only if their distance also changes by over 0.5 Å, and a metal's contacts with metals, Si or Ge aren't listed.", "stablest_charge_at_mid-gap": {"r²SCAN": "+1", "r²SCAN+rVV10": "+1", "PBEsol": "+1", "HSE06": "+1", "DD-PBE0": "+1"}, "its_mean_energy_of_solution_eV": {"from_its_crystal": {"r²SCAN": 1.2, "r²SCAN+rVV10": 1.08, "PBEsol": 1.44}, "from_the_free_atom": {"r²SCAN": -1.67, "r²SCAN+rVV10": -2.09, "PBEsol": -1.65, "HSE06": -1.35, "DD-PBE0": -1.71}}, "references'_moments_μB": {"the_free_atom": 1.0}, "mean_charge_levels_over_the_valence_edge_eV": {"r²SCAN": {"+2/+1": 0.52, "+1/−1": 3.62}, "r²SCAN+rVV10": {"+2/+1": 0.53, "+1/−1": 3.59}, "PBEsol": {"+2/+1": 0.43, "+1/−1": 3.13}, "HSE06": {"+2/+1": 1.12, "+1/−1": 4.56}, "DD-PBE0": {"+2/+1": 2.17, "+1/−1": 5.94}}, "methods_agree_on": {"the_stablest_charge": true, "the_sign_from_its_crystal": true, "the_sign_from_the_free_atom": true}, "by_charge": {"0": {"mean_from_its_crystal_eV": {"r²SCAN": 2.72, "r²SCAN+rVV10": 2.59, "PBEsol": 2.74}, "mean_from_the_free_atom_eV": {"r²SCAN": -0.15, "r²SCAN+rVV10": -0.58, "PBEsol": -0.35, "HSE06": 0.6, "DD-PBE0": 0.66}, "r²SCAN_lowest_sites": {"cell 1": {"film's_bonds_changed": {"broken": {"Mg–O": 1}, "made": {"Mg–O": 1}}, "neighbours_Å": "O 2.28, O 2.65, O 2.67, Ca 2.95, Ca 3.23", "guest's_Bader_charge_e": 0.16, "cell's_moment_μB": 1.0, "guest's_Hirshfeld_moment_μB": 0.36, "highest_filled_level": {"over_the_film's_valence_edge_eV": 3.87, "share_on_the_guest": 0.38}}, "cell 2": {"from_its_crystal_eV": 2.72, "film's_bonds_changed": {"made": {"Ca–O": 2}}, "neighbours_Å": "O 2.38, O 2.61, O 2.66, Mg 2.73, Mg 2.94", "guest's_Bader_charge_e": 0.04, "cell's_moment_μB": 1.0, "guest's_Hirshfeld_moment_μB": 0.41, "highest_filled_level": {"over_the_film's_valence_edge_eV": 3.0, "share_on_the_guest": 0.42}, "lowest_empty_level": {"over_the_film's_valence_edge_eV": 3.92, "share_on_the_guest": 0.35}}}}, "+1": {"mean_from_its_crystal_eV": {"r²SCAN": 1.2, "r²SCAN+rVV10": 1.08, "PBEsol": 1.44}, "mean_from_the_free_atom_eV": {"r²SCAN": -1.67, "r²SCAN+rVV10": -2.09, "PBEsol": -1.65, "HSE06": -1.35, "DD-PBE0": -1.71}, "r²SCAN_lowest_sites": {"cell 1": {"charge_correction_in_that_eV": 0.21, "film's_bonds_changed": {"broken": {"Ca–O": 2, "Mg–O": 1}, "made": {"Ca–O": 2}}, "neighbours_Å": "O 2.30, O 2.32, O 2.40", "guest's_Bader_charge_e": 0.68, "cell's_moment_μB": 0, "highest_filled_level": {"over_the_film's_valence_edge_eV": -0.16, "share_on_the_guest": 0.53}, "atoms_within_3.6_Å_of_the_guest_xyz": "O 0.08 -2.23 -0.55; O -0.99 1.18 1.74; O 0.92 1.09 -1.93; O 1.60 -0.51 2.26; O -1.94 -0.09 -2.04; O -2.32 1.92 -0.24; Si -2.54 1.33 1.31; O 2.32 1.87 1.13; Si 1.67 -0.08 -2.73; Ca 1.15 -2.67 1.34; O 2.32 -1.25 -1.85; Mg -0.38 0.08 3.24; Si -2.71 1.36 -1.72; Si 2.21 0.96 2.53"}, "cell 2": {"from_its_crystal_eV": 1.37, "charge_correction_in_that_eV": 0.13, "film's_bonds_changed": {"broken": {"Ca–O": 1, "Mg–O": 1, "Si–O": 1}, "made": {"Mg–O": 2}}, "neighbours_Å": "O 2.20, O 2.29, O 2.33, O 2.47, Ca 2.78", "guest's_Bader_charge_e": 0.64, "cell's_moment_μB": 0, "highest_filled_level": {"over_the_film's_valence_edge_eV": 0.32, "share_on_the_guest": 0.46}, "atoms_within_3.6_Å_of_the_guest_xyz": "O -0.28 -2.13 0.48; O -0.05 2.28 -0.16; O 0.53 0.37 2.23; O 1.35 0.71 -1.95; Ca -0.41 -0.45 -2.71; O -1.61 1.57 -2.08; Si -1.44 2.62 -0.84; Si 2.81 0.43 -1.29; O 2.95 -0.96 -0.55; Si -0.87 -3.02 -0.73; O -3.12 -0.50 0.72; Si 0.40 2.00 2.58; Si 1.71 -0.62 2.83; O -2.60 2.18 0.28; O 3.03 1.69 -0.16; O 1.75 -2.08 2.17; O -0.31 -2.69 -2.21"}}}}, "run_times": ["the guest's starting places, by geometry alone, 2 runs: 7 to 8 s each on 4 vCPUs (AMD EPYC 9755).", "relaxations with a learned potential, and not DFT, 16 runs (111 atoms): 9 to 35 s each on one shared H100.", "relaxations at each charge, in r²SCAN at the searches' cutoff, in our DFT code, 2 runs (111 atoms): 79 to 80 s each on one H100.", "relaxations at each charge, in r²SCAN at the searches' cutoff, in our DFT code, 8 runs (111 atoms): 132 to 615 s each on 4 vCPUs (AMD EPYC 9755).", "single points in r²SCAN, then r²SCAN+rVV10, then PBEsol, with the search for lower states, in our DFT code, 10 runs (110 to 111 atoms): 50 to 278 s each on 8 vCPUs (AMD EPYC, AMD EPYC 9755, Intel Xeon).", "single points in HSE06, then DD-PBE0, with the search for lower states, in our DFT code, 2 runs (110 atoms): 20 to 23 s each on one H200.", "relaxations of the film with the guest taken out, in r²SCAN at the searches' cutoff, in our DFT code, 3 runs (110 atoms): 236 to 375 s each on 4 vCPUs (AMD EPYC 9755).", "single points in r²SCAN, with the search for lower states, in our DFT code, 3 runs (110 atoms): 47 to 144 s each on 8 vCPUs (AMD EPYC 9755).", "single points in HSE06, then DD-PBE0, with the search for lower states, in our DFT code, 8 runs (111 atoms): 16 to 27 s each on one H100.", "the free atom in r²SCAN, in our DFT code (1 atoms): 19 s on 8 vCPUs (AMD EPYC).", "the free atom in r²SCAN+rVV10, in our DFT code (1 atoms): 20 s on 8 vCPUs (AMD EPYC).", "the free atom in PBEsol, in our DFT code (1 atoms): 10 s on 8 vCPUs (AMD EPYC).", "the free atom in HSE06, in our DFT code (1 atoms): 25 s on 8 vCPUs (AMD EPYC).", "the free atom in DD-PBE0, in our DFT code (1 atoms): 53 s on 8 vCPUs (AMD EPYC 9755).", "the guest's own crystal, relaxed in r²SCAN, in our DFT code (1 atoms): 9 s on 8 vCPUs (AMD EPYC).", "the guest's own crystal, relaxed in r²SCAN+rVV10, in our DFT code (1 atoms): 10 s on 8 vCPUs (AMD EPYC).", "the guest's own crystal, relaxed in PBEsol, in our DFT code (1 atoms): 7 s on 8 vCPUs (AMD EPYC)."]}